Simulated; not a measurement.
{"formula": "CaPtF6", "space_group": "R-3", "property": "large polarons", "method": {"name": "r²SCAN, by Fröhlich's model and Feynman's solution of it, from the band masses, the Born charges and the vibrations at Γ", "program": "dft", "known_error": "In our tests on six simple semiconductors and halides, the electrons' coupling lay within 20% of the value that follows from measurements in five (listed by Devreese, arXiv:cond-mat/0004497) and was half of it in CuCl (whose measured phonon we took from memory), and holes, edges of d or f bands and compounds of Pb, Bi or Po weren't tested."}, "notes": ["Spin–orbit coupling is left out. Where an edge is made of the levels of Pt, other than s levels, it can change that carrier's mass severalfold, and the other values change with the mass.", "Masses are in electron masses, at the polar phonons' energy from each band edge, and α is the Fröhlich coupling. The model leaves out short-range forces, which can trap a carrier whatever its α.", "Here k is in the reciprocal vectors of the cell that is given.", "The remaining notes are on the crystal's structure and ground state.", "In our tests on compounds of Rh, Ir, Pd, Pt or Au with oxygen or a halogen, the gap in r²SCAN was typically 30 to 50% narrower than HSE06's, which may itself be too wide.", "With spin–orbit coupling a gap in r²SCAN is usually too narrow, so it needn't be nearer the real one than the gap without."], "structure": {"cell": {"a": 5.227, "c": 14.859}, "sites": [["Ca", "3a", 0, 0, 0], ["Pt", "3b", 0, 0, 0.5], ["F", "18f", 0.0328, 0.3677, 0.2437]], "relaxed_in": "r²SCAN", "starting_structure": "a measured one from the Crystallography Open Database"}, "values": {"electron_frohlich_coupling": 7.45, "electron_polaron_binding_meV": null, "electron_polaron_mass_m_e": null, "hole_frohlich_coupling": null, "hole_polaron_binding_meV": null, "hole_polaron_mass_m_e": null, "mean_longitudinal_polar_phonon_meV": 51}, "ground_state": {"method": "r²SCAN", "program": "dft", "energy_above_hull_meV_per_atom": 0, "magnetic_order": "none"}, "notes_on_the_results": {"notes": ["ε∞ is 2.42 and ε₀ is 4.70, and 1/ε∞ − 1/ε₀, as a mean over directions, is 0.201. The longitudinal polar modes that screen most lie between 26 and 80 meV. One mean stands for them only roughly.", "Electrons, at the zone-boundary point k = (0, 0.5, 1): the conductivity mass is 5.0, and α uses ⟨√m⟩² = 4.9. Summed over the polar modes, α is 7.45, and with a mean phonon of 51 meV the length √(ħ/2mω) is 3.9 Å. The polaron is bound by 451 meV, and its mass is 160. With the band's anisotropy, the coupling adds to the polaron's mass, to first order, as α = 9.59 would in a round band. By direction and band, the masses run from about 1.9 to 23 or more, so one mass stands for them only roughly. The polaron's binding and mass count as no value, since so strongly coupled a carrier may well trap itself and hop, which a large polaron's model doesn't describe. Many carriers would lie further from the edge than the band was followed, so the conductivity mass and the polaron's mass are rough.", "Holes, at the zone-boundary point k = (0.5, 0, 0.5): the conductivity mass is 7.1, and α uses ⟨√m⟩² = 7.7. Summed over the polar modes, α is 9.32, and with a mean phonon of 51 meV the length √(ħ/2mω) is 3.1 Å. The polaron is bound by 620 meV, and its mass is 1300. With the band's anisotropy, the coupling adds to the polaron's mass, to first order, as α = 13.01 would in a round band. By direction and band, the masses run from about 2.8 to 120 or more, so one mass stands for them only roughly. The polaron's binding and mass are unsure, since so strongly coupled a carrier may well trap itself and hop, which a large polaron's model doesn't describe. Many carriers would lie further from the edge than the band was followed, so the conductivity mass and the polaron's mass are rough. None of these numbers for the holes counts as a value, since in r²SCAN another valley at a point near k = (0.45, −0.27, 1.09), or a flat stretch of the band, lies within 0.05 eV of their edge, and the model leaves that out.", "Each band within 0.12 eV of an edge is calculated out to 0.4 Å⁻¹ from it, and interpolated smoothly between the calculated directions. The conductivity mass is from the carriers' mean squared speed in those bands, by Boltzmann's weights. Their kT is set to two fifths of the phonons' energy, so that a parabolic band's current would be carried at that energy.", "For the coupling and the range of masses, a band is taken as a parabola in each direction, which understates α and the polaron's mass where it flattens further out. Where it doesn't reach the phonons' energy, the parabola is fitted where it comes nearest to that, and is rough. In the coupling, a split-off band counts by its Boltzmann factor at 300 K, or is left out if it's over 0.04 eV away and flat in some direction. A polaron's mass is the conductivity mass times the factor that Feynman's whole solution gives for the ellipsoid that best fits its band."]}, "run_times": {"this_property": ["r²SCAN DFPT Γ-point phonons, permittivity and Born charges with their ground state (8 atoms, 98 k-points): 59 s on 16 vCPUs (AMD EPYC).", "r²SCAN single point with band energies, 5 runs (8 atoms, 98 k-points): from 2 s (bands at 4 k-points) to 7 s (bands at 189 k-points) on 4 vCPUs (AMD EPYC), summing to 20 s.", "Together these used 17 vCPU-minutes."]}}